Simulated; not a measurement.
{"formula": "TiIr2Ga2", "space_group": "Pmmn", "property": "optical response and colour of a metal", "method": {"name": "r²SCAN", "program": "dft", "known_error": "In our tests on 21 metals, its reflectance near 633 nm missed the measured one by 4 percentage points in the median, but by 19 to 28 in copper, TiN and AuAl₂, and in an earlier test by 38 in VN."}, "notes": ["The spectrum is that of independent particles, without local fields or spin–orbit coupling. The free electrons' damping isn't calculated, but taken as 0.1 eV. The transitions between bands are smeared by 0.1 eV, and their lifetimes, which would smooth peaks and dips, are left out.", "A reflectance is a flat surface's at normal incidence, and the colour is that of its mirror reflection in daylight. They and ε are means over polarisations. The film is free-standing and has that mean ε, and the sunlight is AM1.5G. The sphere is far smaller than the wavelength, and a value for a range is a mean over photon energy. The dip is the lowest clear local minimum from 390 to 750 nm, and its place is only rough.", "The lowest plasmon is taken as the first energy at which ε₁ rises through zero with an ε₂ under 2, or under 5 if that zero is sharp. The strongest peak of energy loss can lie far higher. Over 8 eV ε₁ often grazes zero, so the plasmon can be many eV wide, and another zero could have counted. Its energy hasn't been tested against measurement."], "values": {"unscreened_plasma_energy_of_free_electrons_eV": 3.65, "least_unscreened_plasma_energy_over_polarisations_eV": 2.84, "polarisation_of_plasmon_and_onset": "along a", "lowest_plasmon_eV": 14.82, "interband_onset_eV": null, "reflectance_percent": {"450 nm": 49, "550 nm": 51, "633 nm": 54, "650 nm": 54}, "permittivity_at_633_nm": {"ε1": 6.1, "ε2": 24}, "dip_in_reflectance": {"wavelength_nm": 400, "reflectance_percent": 49}, "interband_ε2": {"0.5 eV": 55, "0.75 eV": 30, "1 eV": 17, "1.25 eV": 20, "1.5 eV": 26, "2 eV": 24, "3 eV": 18, "5 eV": 10}, "colour_CIELAB": {"L*": 77, "a*": 1, "b*": 2, "C*": 3}, "sunlight_absorbed_by_an_opaque_piece_percent": 46, "daylight_through_a_10_nm_film_percent": 21, "width_of_hyperbolic_range_eV": 0.0, "absorption_of_a_small_sphere_in_water_um2_per_um3": {"400 to 700 nm": 11, "700 to 1350 nm": 4.9}, "mean_interband_ε2_from_800_to_2500_nm": 27}, "structure": {"origin_choice": 2, "cell": {"a": 4.083, "b": 4.204, "c": 9.335}, "sites": [["Ti", "2a", 0.25, 0.25, 0.1792], ["Ir", "2b", 0.25, 0.75, 0.3356], ["Ir", "2b", 0.25, 0.75, 0.9957], ["Ga", "2a", 0.25, 0.25, 0.4958], ["Ga", "2a", 0.25, 0.25, 0.8242]], "relaxed_in": "r²SCAN", "starting_structure": "a calculated one from the Alexandria database"}, "ground_state": {"method": "r²SCAN", "program": "dft", "energy_above_hull_meV_per_atom": 72, "magnetic_order": "none"}, "notes_on_the_results": {"notes": ["The free electrons' plasma energy is 3.65 eV (4.0 along a, 4.0 along b and 2.8 along c). The plasmon is given for light polarised along a, where the crystal conducts best. That polarisation's ε₁ first rises through zero at 1.10 eV, but with an ε₂ of 11 that is too damped to count as a plasmon. The lowest zero that is sharp, or has little loss, is the plasmon at 14.82 eV.", "Up to 8 eV, the mean ε₂ of the transitions between bands has a local peak of 27 at 1.6 eV. For light polarised along a, the ε₂ of the transitions between bands is already over 1 at 0.3 eV, the lowest energy that is looked at, so no onset is given. A clear window, in which it stays under 1 just above the plasmon, is looked for only where the plasmon lies under 5 eV.", "At 633 nm, by axis, ε is 12 + 20i along a, 9.9 + 24i along b and −3.6 + 29i along c. Depending on the polarisation, it reflects 49% along a, 52% along b and 62% along c, a contrast of 13 points.", "Between 0.5 and 5 eV, a small sphere of it in water absorbs with its most prominent peak at 1.07 eV, where its cross-section for each volume is 7.1 μm² per μm³ and ε is −1.9 + 11i for the polarisation that absorbs most. By 5 eV that cross-section has risen further, to 52. The sphere's plasmon needs ε₁ near −3.5 and a small ε₂.", "From 1.82 eV to 2.33 eV, ε₁ is negative for one polarisation and positive for another, and that is the widest of several such stretches. But to count as hyperbolic it has to be larger in size than ε₂ in both, and no such range is 0.05 eV wide. Within that stretch it comes nearest at 2.12 eV, where ε is 10 + 20i along a, 7.0 + 24i along b and −5.0 + 22i along c."]}, "run_times": {"this_property": ["r²SCAN single point with independent-particle optics (10 atoms, 360 k-points, 180-point k-mesh for the optics, 153 bands, k·p interpolation between the k-points): 84 s on 4 vCPUs (AMD EPYC)."]}}